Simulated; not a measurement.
{"formula": "Pd3Pt4Sn", "space_group": "Pmma", "property": "electric field gradients and quadrupole couplings", "method": {"name": "r²SCAN", "program": "our DFT code", "known_error": "These runs use's own PAW data, which differ from the ground state's."}, "notes": ["The gradients are for atoms at rest. Vzz is the tensor's principal value of largest size. A coupling is the size of eQVzz/h, for the isotope's tabulated quadrupole moment Q (Stone, IAEA, INDC(NDS)-0833, 2021). A site's number counts its element's sites in the structure's order.", "Spin–orbit coupling is left out, which can move the gradients at and beside Pt and Sn. In our tests it moved some heavy elements' by next to nothing, and Bi's in Bi₂Se₃ by over half."], "caution": "Some of these results are doubtful; see the notes after them.", "structure": {"cell": {"a": 9.225, "b": 5.575, "c": 4.863}, "sites": [["Pd", "2a", 0, 0, 0], ["Pd", "2e", 0.25, 0, 0.3196], ["Pd", "2f", 0.25, 0.5, 0.3246], ["Pt", "4h", 0, 0.2483, 0.5], ["Pt", "4k", 0.25, 0.2434, 0.8166], ["Sn", "2b", 0, 0.5, 0]], "relaxed_in": "r²SCAN", "starting_structure": "a calculated one from the Alexandria database"}, "values": {"sites": {"Pd1": {"Vzz_1e21_V_per_m2": 5.03, "asymmetry": 0.65, "isotope": "105Pd", "quadrupole_coupling_size_MHz": 80.3, "highest_NQR_line_MHz": 22.5}, "Pd2": {"Vzz_1e21_V_per_m2": 1.74, "asymmetry": 0.09, "isotope": "105Pd", "quadrupole_coupling_size_MHz": 27.8, "highest_NQR_line_MHz": 8.31}, "Pd3": {"Vzz_1e21_V_per_m2": 1.02, "asymmetry": 0.11, "isotope": "105Pd", "quadrupole_coupling_size_MHz": 16.3, "highest_NQR_line_MHz": 4.89}, "Pt1": {"Vzz_1e21_V_per_m2": -4.14, "asymmetry": 0.91, "Vzz_axis": "at 49° to its shortest bond (to Pt)"}, "Pt2": {"Vzz_1e21_V_per_m2": -3.42, "asymmetry": 0.36, "Vzz_axis": "towards a neighbouring Pd"}, "Sn": {"Vzz_1e21_V_per_m2": 3.08, "asymmetry": 0.71}}}, "ground_state": {"method": "r²SCAN", "program": "our DFT code", "energy_above_hull_meV_per_atom": 41, "magnetic_order": "none"}, "notes_on_the_results": {"notes": ["By Löwdin's projections in our DFT code, Pt1's d orbitals hold 9.06 electrons, and dxy + dx²−y² − (dxz + dyz)/2 − dz² is −0.06, with z along the axis of Vzz; Pt2's d orbitals hold 9.03 electrons, and dxy + dx²−y² − (dxz + dyz)/2 − dz² is −0.04, with z along the axis of Vzz. These counts move charge from anions to cations, so they compare only between sites with like neighbours, and to about 0.03 electron. A positive imbalance makes Vzz more positive, but uneven p orbitals, which aren't counted, often outweigh it.", "The gradient at Pd1, Pd2, Pd3, Pt1 and Pt2 is what is left of large parts that cancel. In our repeats of gradients over 0.3 × 10²¹ V/m² that passed our other checks, our DFT code's and VASP's sizes differed by over a quarter at 3 of 36 sites of Pd.", "At Pd1, Pd2, Pd3 and Sn, a coarser mesh of k-points may change the gradient by up to a quarter, or by 0.04 × 10²¹ V/m² where it is small.", "We haven't compared a gradient at Pt1 and Pt2 with measurement, so the known error doesn't cover it.", "Where the asymmetry is near 1, Vzz's sign and axis say little."]}, "run_times": {"this_property": ["Our DFT code, r²SCAN single point with electric field gradients (16 atoms, 720 k-points): 3.0 min on 4 vCPUs (Intel Xeon).", "Our DFT code, r²SCAN single point with electric field gradients on a coarser k-mesh as a check (16 atoms, 392 k-points): 1.9 min on 4 vCPUs (Intel Xeon).", "Our DFT code, r²SCAN single point (16 atoms, 392 k-points): 43 s on 16 vCPUs (Intel Xeon).", "Together these used 31 vCPU-minutes."]}}